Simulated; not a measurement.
{"formula": "C22H12MnO8", "space_group": "P-1", "property": "band gap", "method": {"name": "HSE06, without phonons or spin–orbit coupling", "program": "dft", "known_error": "In our tests on eight chalcogenides of divalent manganese, HSE06 missed the measured gap by 0.3 eV on average, and was about 1 eV too narrow in the one oxide."}, "notes": ["Whether the gap is direct is judged in the zone of the magnetic cell, which is twice as large as the crystal's primitive cell and folds its bands.", "Excitations within a partly filled d shell can absorb light far below this gap.", "The remaining notes are on the crystal's structure and ground state.", "r²SCAN+rVV10 can choose the wrong magnetic order, or give one to a crystal that really has none."], "caution": "The crystal's structure or ground state is in some doubt; see the notes after the results.", "structure": {"cell": {"a": 4.599, "b": 9.6, "c": 9.86, "alpha": 76.11, "beta": 80.51, "gamma": 79.32}, "sites": [["Mn", "1a", 0, 0, 0], ["H", "2i", 0.0697, 0.8255, 0.7488], ["H", "2i", 0.1698, 0.6371, 0.3081], ["H", "2i", 0.2987, 0.5943, 0.8848], ["H", "2i", 0.319, 0.2012, 0.6223], ["H", "2i", 0.4038, 0.4039, 0.4457], ["H", "2i", 0.4856, 0.2357, 1.0117], ["C", "2i", 0.0105, 0.7254, 0.7373], ["C", "2i", 0.0749, 0.4643, 0.7983], ["C", "2i", 0.1183, 0.5347, 0.2975], ["C", "2i", 0.1432, 0.5952, 0.813], ["C", "2i", 0.1985, 0.3259, 0.8856], ["C", "2i", 0.1925, 0.2718, 0.355], ["C", "2i", 0.2475, 0.4042, 0.3744], ["C", "2i", 0.3493, 0.1328, 0.4278], ["C", "2i", 0.4042, 0.1144, 0.5667], ["C", "2i", 0.4269, 0.0273, 0.2086], ["C", "2i", 0.4496, 0.0151, 0.3614], ["O", "2i", 0.1009, 0.2119, 0.8951], ["O", "2i", 0.2387, 0.9661, 0.1776], ["O", "2i", 0.3882, 0.9015, 0.8801], ["O", "2i", 0.4171, 0.3337, 0.9519]], "relaxed_in": "r²SCAN+rVV10", "starting_structure": "a measured one from the Crystallography Open Database"}, "values": {"band_gap_eV": 3.24, "gap_type": "indirect", "least_direct_gap_eV": 3.29}, "ground_state": {"method": "r²SCAN+rVV10", "program": "dft", "energy_above_hull_meV_per_atom": 188, "band_gap_eV": 1.81, "magnetic_order": "antiferromagnetic"}, "notes_on_the_results": {"notes": ["The remaining notes are on the crystal's structure and ground state.", "Its volume ends 9% smaller than in the measured structure from which it began."]}, "run_times": {"this_property": ["HSE06 single point with band energies (86 atoms, 8 k-points, bands at 4 k-points, spin-polarised): 2.6 min on 32 vCPUs (AMD EPYC)."]}}